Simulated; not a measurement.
{"material": "amorphous SiO₂/largely crystalline HfO₂ with an oxide layer of 75% Li and 25% Y", "family": "dipole layers between amorphous silica and largely crystalline hafnia", "design": {"dopant": "Y", "codopant": "Li", "share": 75}, "added_cations_1e14_per_cm2": {"Li": 5.44, "Y": 1.81}, "method": "Learned potentials made this structure. NEP89 quenched the two films, and PET-MAD relaxed them, and then, with every mass set to 25 u, melted the middle of the stack at 5000 K, held it at 3200 K for 4.5 ps, cooled it to 1400 K in 9 ps and then to 100 K, and relaxed it. r²SCAN at 500 eV (PAW, Γ point, dipole correction) then relaxed it for up to 12 steps, towards 0.12 eV/Å. Atoms tagged 0 stayed where the potentials put them, and those tagged 2 moved as one body. The undoped stacks' and crystalline oxides' values were calculated beforehand in the DFT code, with the same PAW files. A threshold shift is the vacuum step of a blank, which is the same stack with a layer of HfO₂, less this stack's.", "check_against_measurements": "This method missed its check: for six elements, differences between mean shifts were 0.32 V off, where 0.25 was allowed and predicting no change gives 0.44. That supports a large change's direction, and not its size. The other quantities are unchecked. No measured shift was compared for Li. Measured with Y alone, in other stacks: −0.14 V for 0.1 nm of its oxide, and −0.22 V for 0.7 nm (Zheng et al., IEEE Transactions on Electron Devices, 2022).", "limits": "There is no silicon channel, gate metal or fixed charge, and the layer was put at the interface by hand. The potentials have no explicit long-range electrostatics. PET-MAD's energies favour large dipoles more than r²SCAN's do, so it probably exaggerates differences between layers. The slab's free faces can set its gap. The melt's height is fixed by an assumed volume for each oxide, which the added thickness mostly repeats.", "note": "This is one small glass. Its step scatters from glass to glass by 0.6 to 1.2 V, depending on the layer, so only the mean of many is a prediction. A state's shares are as the DFT code divides it among the atoms, and another division would give other shares.", "zero_of_the_shifts": "The blank only adds HfO₂ to HfO₂, which should shift nothing, yet its vacuum step lies 0.26 ± 0.05 V from that of the stack with no layer, for an unknown cause. So the zero of these shifts is unsure by about that much, and those from the blank were mostly more negative than the measured ones.", "threshold_shift_of_all_cells_V": {"mean": -0.751, "standard_error": 0.082, "cells": 127, "mean_from_the_stack_with_no_layer": -0.49}, "r2SCAN": {"vacuum_step_hafnia_less_silica_eV": 0.248, "slab_gap_eV": 3.79, "highest_filled_state_shares": {"Si": 0.0, "O": 0.95, "Hf": 0.05, "Li": 0.0, "Y": 0.0}, "lowest_empty_state_shares": {"Si": 0.23, "O": 0.62, "Hf": 0.01, "Li": 0.09, "Y": 0.04}, "threshold_shift_V": -1.489, "largest_force_left_eV_per_angstrom": 2.048, "dopants": {"Li": {"effective_coordination_number": 3.26, "oxygen_bond_angstrom": 1.971, "share_of_its_oxygens_on_Si": 0.82, "share_of_its_oxygens_on_Hf": 0.47}, "Y": {"effective_coordination_number": 5.57, "oxygen_bond_angstrom": 2.273, "share_of_its_oxygens_on_Si": 0.83, "share_of_its_oxygens_on_Hf": 0.5}}, "Si_O_Si_bridges": 37, "oxygens_on_one_Si": 22, "O_O_bonds": 0}, "structure_from_the_learned_potentials": {"cell_angstrom": [10.5, 10.5, 28.0], "elements": "Si Si O O O O Si Si O Si Si Si O O Si O O O O O Si Si Si O Si Si O O Si Si O Si O O O O O Si Si O O O O O O O O O O O Si O Si O O O Si O O O Si O O O O O O O O Si Si O O O O O Hf Hf Hf O O O Hf O O O O O Hf O Hf O Hf O O O O Hf O O Hf O Hf Hf Hf O O Hf Hf O Hf O O O O O Hf O O O O O Hf Hf Hf O Hf O Hf O O O O O O Hf O O O O O Hf O Hf O O Li Li Li O Y Li O O Li Y Li O", "tags": "11101110100010000010101010011111000100001110011001001010010111100110010111211111121212222121212112221222111211222212111221212112221111222222112111111111111111", "positions_angstrom": [[1.734, 9.435, 12.789], [8.208, 1.055, 9.355], [1.972, 5.774, 9.751], [2.651, 1.291, 7.364], [10.212, 6.297, 13.567], [0.452, 1.894, 12.106], [1.027, 6.791, 14.348], [8.625, 1.405, 6.255], [7.766, 8.374, 12.855], [2.862, 2.906, 7.295], [1.826, 6.92, 8.648], [10.411, 3.842, 6.205], [1.826, 7.965, 13.463], [6.499, 3.457, 7.528], [7.624, 4.631, 7.572], [4.256, 3.054, 6.374], [7.015, 5.874, 6.748], [8.949, 10.359, 5.832], [5.613, 9.168, 11.81], [7.37, 8.236, 5.707], [0.292, 0.678, 11.122], [3.783, 0.12, 7.402], [2.878, 4.458, 10.149], [3.461, 9.398, 6.371], [6.687, 7.967, 11.723], [7.291, 8.768, 8.913], [8.755, 1.414, 7.898], [7.184, 6.667, 15.36], [10.324, 3.89, 16.279], [7.928, 3.943, 10.447], [1.506, 0.471, 10.02], [5.349, 5.057, 11.838], [2.096, 7.242, 5.502], [6.136, 8.044, 8.023], [7.091, 1.838, 5.769], [5.113, 2.882, 15.381], [9.135, 4.276, 7.118], [0.604, 6.722, 5.989], [6.324, 7.329, 6.559], [3.176, 3.6, 8.753], [5.017, 0.856, 13.944], [5.882, 6.588, 12.026], [7.577, 2.382, 9.989], [7.843, 4.937, 9.136], [9.776, 2.42, 5.623], [7.455, 7.966, 10.287], [1.59, 8.397, 9.307], [1.421, 3.504, 6.788], [3.222, 7.095, 7.824], [9.236, 4.132, 11.293], [3.409, 7.758, 6.346], [8.639, 8.682, 7.954], [5.654, 7.304, 15.416], [4.869, 7.239, 5.838], [2.835, 2.497, 14.502], [10.0, 7.893, 5.724], [8.78, 8.806, 6.305], [2.83, 9.303, 11.464], [7.026, 10.352, 9.161], [6.674, 4.134, 11.525], [4.112, 1.624, 15.075], [4.825, 4.363, 13.187], [2.195, 3.756, 11.399], [5.224, 0.85, 7.178], [3.758, 9.966, 8.863], [10.358, 3.417, 14.748], [4.356, 5.037, 10.575], [0.204, 5.249, 5.368], [0.657, 6.54, 7.606], [2.442, 9.641, 9.892], [5.748, 2.313, 6.656], [9.358, 0.473, 10.336], [3.762, 0.716, 16.392], [6.912, 4.229, 17.128], [7.99, 2.521, 22.626], [1.238, 2.542, 19.006], [7.774, 6.082, 17.193], [5.32, 4.298, 18.474], [4.443, 7.712, 18.627], [3.85, 5.829, 18.962], [1.141, 5.941, 18.892], [2.74, 6.026, 22.62], [0.477, 7.479, 17.852], [10.432, 2.524, 22.569], [6.214, 9.465, 19.005], [7.992, 6.02, 22.621], [2.733, 9.525, 22.624], [10.385, 7.776, 20.612], [9.136, 7.773, 22.199], [5.19, 8.43, 14.374], [6.55, 9.521, 21.099], [3.878, 2.705, 18.768], [9.137, 0.77, 22.201], [1.01, 0.663, 16.659], [7.663, 4.268, 20.809], [4.618, 6.128, 15.281], [6.473, 6.07, 18.876], [3.884, 0.772, 22.199], [5.136, 0.771, 20.614], [7.665, 0.768, 20.813], [3.623, 4.459, 15.026], [5.136, 7.77, 20.612], [3.884, 7.774, 22.196], [3.886, 4.273, 22.201], [0.047, 1.059, 18.329], [5.717, 7.894, 16.982], [7.573, 9.527, 15.427], [1.3, 6.026, 21.093], [7.46, 9.482, 17.4], [8.664, 0.49, 17.936], [6.55, 6.02, 21.098], [7.664, 7.772, 20.811], [5.136, 4.271, 20.616], [10.387, 0.772, 20.613], [8.845, 7.817, 17.723], [10.433, 6.025, 22.566], [6.527, 9.92, 13.814], [6.422, 2.496, 18.951], [0.874, 9.47, 18.564], [2.414, 7.776, 20.805], [2.415, 0.775, 20.808], [3.663, 9.826, 18.63], [6.549, 2.518, 21.099], [7.613, 2.262, 17.039], [1.297, 9.525, 21.094], [1.362, 4.118, 16.718], [4.901, 0.971, 18.532], [10.428, 9.525, 22.568], [1.3, 2.524, 21.096], [2.739, 2.525, 22.625], [2.13, 0.094, 13.771], [6.262, 0.712, 17.063], [0.691, 7.442, 15.834], [9.639, 2.734, 17.284], [5.175, 9.521, 22.566], [9.137, 4.269, 22.196], [5.181, 2.521, 22.573], [5.182, 6.025, 22.572], [7.985, 9.521, 22.632], [2.415, 4.274, 20.809], [3.842, 4.396, 17.022], [2.337, 4.238, 18.425], [10.386, 4.27, 20.611], [2.436, 9.81, 17.063], [2.018, 5.481, 14.265], [0.293, 9.763, 12.028], [4.156, 8.214, 12.765], [5.569, 10.494, 10.564], [8.596, 7.128, 14.06], [7.406, 0.783, 12.69], [0.341, 4.163, 12.727], [1.105, 1.528, 14.868], [2.669, 7.842, 17.46], [7.806, 2.29, 15.158], [2.354, 1.928, 12.677], [6.559, 2.638, 13.569], [8.804, 9.943, 12.205], [9.512, 5.267, 16.723]]}, "structure_after_r2SCAN": {"cell_angstrom": [10.5, 10.5, 28.0], "elements": "Si Si O O O O Si Si O Si Si Si O O Si O O O O O Si Si Si O Si Si O O Si Si O Si O O O O O Si Si O O O O O O O O O O O Si O Si O O O Si O O O Si O O O O O O O O Si Si O O O O O Hf Hf Hf O O O Hf O O O O O Hf O Hf O Hf O O O O Hf O O Hf O Hf Hf Hf O O Hf Hf O Hf O O O O O Hf O O O O O Hf Hf Hf O Hf O Hf O O O O O O Hf O O O O O Hf O Hf O O Li Li Li O Y Li O O Li Y Li O", "tags": "11101110100010000010101010011111000100001110011001001010010111100110010111211111121212222121212112221222111211222212111221212112221111222222112111111111111111", "positions_angstrom": [[1.686, 9.121, 12.71], [8.192, 1.035, 9.348], [1.992, 5.786, 9.744], [2.651, 1.291, 7.364], [10.014, 6.067, 13.37], [0.674, 1.753, 12.125], [0.867, 6.58, 14.046], [8.625, 1.405, 6.255], [7.783, 8.429, 12.729], [2.862, 2.906, 7.295], [1.826, 6.92, 8.648], [10.411, 3.842, 6.205], [1.661, 7.523, 12.933], [6.499, 3.457, 7.528], [7.624, 4.631, 7.572], [4.256, 3.054, 6.374], [7.015, 5.874, 6.748], [8.949, 10.359, 5.832], [5.548, 9.042, 11.624], [7.37, 8.236, 5.707], [0.35, 0.611, 11.09], [3.783, 0.12, 7.402], [2.954, 4.52, 10.091], [3.461, 9.398, 6.371], [6.687, 7.951, 11.646], [7.291, 8.768, 8.913], [8.755, 1.414, 7.898], [7.114, 6.335, 14.95], [10.359, 3.596, 15.956], [7.97, 3.858, 10.35], [1.508, 0.433, 9.943], [5.44, 5.039, 11.707], [2.096, 7.242, 5.502], [6.136, 8.044, 8.023], [7.091, 1.838, 5.769], [5.095, 2.684, 15.031], [9.135, 4.276, 7.118], [0.604, 6.722, 5.989], [6.324, 7.329, 6.559], [3.176, 3.6, 8.753], [4.994, 0.715, 13.525], [5.987, 6.522, 12.001], [7.469, 2.352, 9.896], [7.843, 4.937, 9.136], [9.776, 2.42, 5.623], [7.544, 7.928, 10.243], [1.603, 8.383, 9.323], [1.421, 3.504, 6.788], [3.222, 7.095, 7.824], [9.378, 3.847, 11.026], [3.409, 7.758, 6.346], [8.639, 8.682, 7.954], [5.63, 7.055, 15.057], [4.869, 7.239, 5.838], [2.815, 2.266, 14.05], [10.0, 7.893, 5.724], [8.78, 8.806, 6.305], [2.816, 9.351, 11.473], [7.026, 10.352, 9.161], [6.798, 4.134, 11.474], [4.09, 1.444, 14.679], [4.808, 4.159, 12.89], [2.282, 3.798, 11.324], [5.224, 0.85, 7.178], [3.758, 9.966, 8.863], [10.17, 3.15, 14.432], [4.461, 5.073, 10.428], [0.204, 5.249, 5.368], [0.657, 6.54, 7.606], [2.486, 9.626, 9.88], [5.748, 2.313, 6.656], [9.389, 0.525, 10.329], [3.724, 0.511, 15.966], [7.038, 3.82, 16.509], [8.062, 2.164, 22.104], [1.333, 2.19, 18.501], [7.834, 5.702, 16.736], [5.424, 3.938, 17.949], [4.273, 7.427, 18.168], [3.925, 5.494, 18.565], [1.227, 5.588, 18.424], [2.812, 5.669, 22.097], [0.494, 7.176, 17.49], [10.504, 2.167, 22.046], [6.181, 9.188, 18.525], [8.064, 5.663, 22.099], [2.805, 9.168, 22.101], [10.458, 7.42, 20.09], [9.208, 7.416, 21.676], [5.382, 8.482, 14.323], [6.622, 9.164, 20.576], [3.977, 2.406, 18.178], [9.209, 0.413, 21.678], [0.949, 0.396, 16.162], [7.735, 3.911, 20.287], [4.423, 6.124, 14.586], [6.691, 5.547, 18.41], [3.956, 0.415, 21.676], [5.208, 0.414, 20.092], [7.737, 0.412, 20.29], [3.558, 4.309, 14.631], [5.208, 7.413, 20.09], [3.956, 7.417, 21.673], [3.958, 3.916, 21.678], [0.104, 0.722, 17.892], [5.681, 7.372, 16.68], [8.001, 9.098, 15.182], [1.372, 5.669, 20.57], [7.603, 9.097, 17.097], [8.677, 0.191, 17.575], [6.622, 5.663, 20.575], [7.736, 7.415, 20.288], [5.208, 3.914, 20.093], [10.459, 0.415, 20.091], [8.853, 7.436, 17.36], [10.505, 5.668, 22.044], [6.746, 9.968, 13.881], [6.492, 2.107, 18.375], [0.862, 9.17, 18.036], [2.486, 7.419, 20.282], [2.487, 0.418, 20.285], [3.597, 9.476, 17.93], [6.621, 2.161, 20.576], [7.649, 1.837, 16.619], [1.369, 9.169, 20.571], [1.449, 3.707, 16.253], [4.879, 0.537, 17.971], [10.5, 9.169, 22.046], [1.373, 2.167, 20.573], [2.811, 2.168, 22.102], [2.142, -0.717, 14.132], [6.278, 0.235, 16.503], [0.63, 7.455, 15.42], [9.628, 2.433, 16.907], [5.247, 9.164, 22.044], [9.209, 3.912, 21.674], [5.253, 2.164, 22.05], [5.254, 5.668, 22.05], [8.057, 9.164, 22.109], [2.487, 3.917, 20.287], [3.94, 4.326, 16.544], [2.44, 3.915, 17.971], [10.459, 3.913, 20.088], [2.313, 9.477, 16.2], [1.829, 5.244, 14.053], [0.297, 9.712, 12.005], [4.264, 8.324, 12.766], [5.954, 10.694, 11.004], [8.574, 7.272, 13.994], [7.321, 0.646, 12.328], [0.335, 4.043, 12.564], [1.017, 1.359, 14.386], [2.57, 7.483, 16.992], [7.66, 1.391, 14.699], [2.542, 2.096, 12.22], [6.548, 2.522, 13.259], [8.737, 9.823, 11.88], [9.685, 5.033, 16.401]]}, "run_times": ["melt and quench of 2 cells with the learned potential PET-MAD, 64 runs (158 atoms): 1,985 to 5,179 s each on 4 vCPUs (AMD EPYC, Intel Xeon).", "r²SCAN relaxation, 127 runs (158 atoms): 90 to 595 s each on 16 vCPUs (AMD EPYC, Intel Xeon).", "HSE06 single point, 4 runs (158 atoms): 403 to 1,016 s each on 16 vCPUs (AMD EPYC, Intel Xeon)."]}